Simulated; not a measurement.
{"conductor": "Mo (bcc)", "boundary": "Σ3 (112)[1-10] symmetric tilt boundary (the coherent twin)", "disorientation_deg": 60.0, "guest": "N", "series": ["The resistance that guests add to the Σ3 (112)[1-10] symmetric tilt boundary of Mo (bcc)", "The resistance that N adds to conductors' grain boundaries"], "method": "Landauer transmission at zero bias between two semi-infinite perfect crystals, from plane-wave PAW DFT in our DFT code, in r²SCAN, PBEsol and LAK (the meta-GGA of Lebeda, Aschebrock and Kümmel), all on one structure. The junction's potential comes from a slab of 40 atoms, with about 15 Å or more of each crystal, k-points that span 38 Å or more, a Gaussian smearing of 0.1 eV and no search for lower electronic states. The program then solved that slab again with Fermi–Dirac occupations at 300 K, on k-points that it chose for an error of 1% in the resistance (637 inequivalent ones in r²SCAN, where the table of runs counts the first run's). Each crystal's potential comes from a bulk run of its own. The plane waves fade out smoothly around 510 eV in r²SCAN, 480 eV in PBEsol and 570 eV in LAK. The conductance per area, G, is averaged over the electrons' energies at 300 K, with the atoms at rest, and is summed over 2,429 inequivalent k-points in r²SCAN, which the program refined. With G₁ and G₂ the perfect crystals' ballistic conductances, the specific resistance is 1/G − (1/G₁ + 1/G₂)/2, a formula that takes the arriving electrons' directions to be randomised. 1 fΩ m² is 10⁻¹⁵ Ω m². Those sizes and methods are of the cell with 8.22 guests per nm². The clean boundary has the same cutoffs, in its own repeat.", "structure_found_by": "The clean boundary is flat, ordered and at 0 K. 3,682 trials on interatomic potentials, ranked by the learned potential PET-MAD, proposed its forms. r²SCAN relaxed the best in a periodic bicrystal, whose boundaries are about 13 Å apart, and this is the lowest that ended soundly, or the simplest that ties with it. It was then set between two perfect crystals at r²SCAN's lattice, which were held at the offset of that bicrystal's grains, and r²SCAN relaxed the 19 Å between them again, in a slab with about 7 Å or more of each. At 1.37 guests per nm², a learned potential proposed the guest's sites, r²SCAN relaxed 7 of them, and the lowest sound one was taken. Each denser cell starts from that site in a smaller repeat, with no new search, so it needn't be the lowest form at its coverage, and whether it would form wasn't calculated. Every cell was relaxed as a bicrystal with guests at one of its two boundaries, whose grains could part and slide, and then between perfect crystals as the clean one was. The guests are an ordered array, and not a random one. The dilute guest had no moment over 0.1 μB, so no cell has spin.", "tests": "On 15 ordered grain boundaries in 11 conductors, 25 Å of each crystal in the slab changed the resistance by at most 0.5%. Relaxing a region about 10 Å thicker around each of those boundaries changed its resistance by at most 2%. As a second code, SIESTA with TBtrans repeated 200 of our smaller ordered boundaries in PBEsol, on the same structures and by the same formula. Of those, 95 had a guest, and 183 were drawn at random. It gave no result on 2 more. Our DFT code's whole resistance differed from SIESTA's by a median 1.3%, and by at most 20%. In seven null tests, in which the guest was the host's own atom in a shaken supercell, the resistance came within 1.5% of the clean boundary's, and our margin for a real change is twice that. Without the refined run, what the guests add in the main method moved by a median 0.2% of the clean boundary's resistance, and by at most 3%, in 51 cells of 19 cases. A null test at copper's coherent twin was then 3.6% off, so without that run the margin is 7% at a boundary that reflects under a tenth.", "lab_check": "We found no usable measurement of what a known amount of an impurity adds to a boundary's resistance. On elemental metals' clean boundaries this method missed its lab check, as in earlier studies, since real polycrystals resisted up to several times as much.", "the_dilute_site": {"about": "In r²SCAN, PBEsol and RPBE, on r²SCAN's structures, scaled to each method's lattice, at a fixed length and at 0 K. A negative energy favours the boundary over the guest's lowest site in the bulk. In 20 tests, twice the area moved such an energy by about 0.04 eV on average (3 to 6% of the mean size), and by 0.2 eV at most. The lab check above isn't of these energies.", "sort": "an added atom", "distance_from_the_boundary's_plane_A": 0.0, "segregation_energy_eV": {"r²SCAN": -1.46, "PBEsol": -1.44, "RPBE": -1.34}}, "by_coverage": [{"guests_per_nm2": 1.37, "guests'_spacing_along_their_rows_and_between_those_A": [8.9, 8.2], "doubts": ["Some of these results are doubtful; see the notes after them."], "results": {"r²SCAN": {"specific_resistance_fOhm_m2": 0.728, "conductance_per_fOhm_m2": 0.6405, "perfect_crystal's_ballistic_conductance_per_fOhm_m2": 1.2, "percent_of_channels_reflected": 46.6, "program's_estimate_of_the_k_sum's_error_in_the_conductance_percent": 0.7}, "PBEsol": {"specific_resistance_fOhm_m2": 0.697, "conductance_per_fOhm_m2": 0.6654, "perfect_crystal's_ballistic_conductance_per_fOhm_m2": 1.24, "percent_of_channels_reflected": 46.4, "program's_estimate_of_the_k_sum's_error_in_the_conductance_percent": 0.7}, "LAK": {"specific_resistance_fOhm_m2": 0.766, "conductance_per_fOhm_m2": 0.6121, "perfect_crystal's_ballistic_conductance_per_fOhm_m2": 1.15, "percent_of_channels_reflected": 46.9, "program's_estimate_of_the_k_sum's_error_in_the_conductance_percent": 0.7}}, "clean_boundary's_specific_resistance_fOhm_m2": {"r²SCAN": 0.653, "PBEsol": 0.642, "LAK": 0.667}, "added_resistance_fOhm_m2": {"r²SCAN": 0.074, "PBEsol": 0.055, "LAK": 0.1}, "added_as_percent_of_the_clean": {"r²SCAN": 11, "PBEsol": 9, "LAK": 15}, "agreement": "All 3 methods with a value have it raise the resistance, by 9% to 15%.", "in_r²SCAN": {"guest's_neighbours_within_1.25_times_its_shortest_bonds_A": {"Mo": [2.02, 2.02, 2.08, 2.08, 2.19, 2.19]}, "widening_over_the_clean_boundary_A": 0.06, "grains'_slide_from_the_start_A": 0.0, "largest_change_in_a_distance_under_3.5_A_from_the_start_A": 0.02, "guest's_Bader_charge_e": -1.55}, "notes_on_the_results": {"doubts": ["In LAK this cell or the clean one lacks the second, refined self-consistent run, so their difference is less sure.", "In the transmission's longer slab r²SCAN leaves a force of 0.12 eV/Å on a relaxed atom."]}}, {"guests_per_nm2": 2.74, "guests'_spacing_along_their_rows_and_between_those_A": [5.2, 7.0], "doubts": ["Some of these results are doubtful; see the notes after them."], "results": {"r²SCAN": {"specific_resistance_fOhm_m2": 0.8, "conductance_per_fOhm_m2": 0.6121, "perfect_crystal's_ballistic_conductance_per_fOhm_m2": 1.2, "percent_of_channels_reflected": 49.0, "program's_estimate_of_the_k_sum's_error_in_the_conductance_percent": 0.7}, "PBEsol": {"specific_resistance_fOhm_m2": 0.762, "conductance_per_fOhm_m2": 0.6374, "perfect_crystal's_ballistic_conductance_per_fOhm_m2": 1.24, "percent_of_channels_reflected": 48.6, "program's_estimate_of_the_k_sum's_error_in_the_conductance_percent": 0.7}, "LAK": {"specific_resistance_fOhm_m2": 0.844, "conductance_per_fOhm_m2": 0.5845, "perfect_crystal's_ballistic_conductance_per_fOhm_m2": 1.15, "percent_of_channels_reflected": 49.3, "program's_estimate_of_the_k_sum's_error_in_the_conductance_percent": 0.7}}, "clean_boundary's_specific_resistance_fOhm_m2": {"r²SCAN": 0.653, "PBEsol": 0.642, "LAK": 0.667}, "added_resistance_fOhm_m2": {"r²SCAN": 0.147, "PBEsol": 0.12, "LAK": 0.178}, "added_as_percent_of_the_clean": {"r²SCAN": 22, "PBEsol": 19, "LAK": 27}, "agreement": "All 3 methods with a value have it raise the resistance, by 19% to 27%.", "in_r²SCAN": {"guest's_neighbours_within_1.25_times_its_shortest_bonds_A": {"Mo": [2.03, 2.03, 2.07, 2.07, 2.17, 2.18]}, "widening_over_the_clean_boundary_A": 0.13, "grains'_slide_from_the_start_A": 0.01, "largest_change_in_a_distance_under_3.5_A_from_the_start_A": 0.28, "guest's_Bader_charge_e": -1.55}, "notes_on_the_results": {"doubts": ["In the transmission's longer slab r²SCAN leaves a force of 0.13 eV/Å on a relaxed atom."]}}, {"guests_per_nm2": 8.22, "guests'_spacing_along_their_rows_and_between_those_A": [2.7, 4.5], "results": {"r²SCAN": {"specific_resistance_fOhm_m2": 1.09, "conductance_per_fOhm_m2": 0.5192, "perfect_crystal's_ballistic_conductance_per_fOhm_m2": 1.2, "percent_of_channels_reflected": 56.7, "program's_estimate_of_the_k_sum's_error_in_the_conductance_percent": 0.6}, "PBEsol": {"specific_resistance_fOhm_m2": 1.05, "conductance_per_fOhm_m2": 0.538, "perfect_crystal's_ballistic_conductance_per_fOhm_m2": 1.24, "percent_of_channels_reflected": 56.6, "program's_estimate_of_the_k_sum's_error_in_the_conductance_percent": 0.7}, "LAK": {"specific_resistance_fOhm_m2": 1.13, "conductance_per_fOhm_m2": 0.5012, "perfect_crystal's_ballistic_conductance_per_fOhm_m2": 1.15, "percent_of_channels_reflected": 56.4, "program's_estimate_of_the_k_sum's_error_in_the_conductance_percent": 0.6}}, "clean_boundary's_specific_resistance_fOhm_m2": {"r²SCAN": 0.653, "PBEsol": 0.642, "LAK": 0.667}, "added_resistance_fOhm_m2": {"r²SCAN": 0.438, "PBEsol": 0.41, "LAK": 0.459}, "added_as_percent_of_the_clean": {"r²SCAN": 67, "PBEsol": 64, "LAK": 69}, "agreement": "All 3 methods with a value have it raise the resistance, by 64% to 69%.", "in_r²SCAN": {"guest's_neighbours_within_1.25_times_its_shortest_bonds_A": {"Mo": [2.06, 2.06, 2.12, 2.12, 2.22, 2.24]}, "widening_over_the_clean_boundary_A": 0.45, "grains'_slide_from_the_start_A": 0.01, "largest_change_in_a_distance_under_3.5_A_from_the_start_A": 0.18, "guest's_Bader_charge_e": -1.53}}], "the_boundary": {"about": "In r²SCAN, for the clean boundary in the periodic bicrystal. A bond joins atoms within 3.8 Å. An atom is disturbed if its neighbours lie, as a root mean square, over a tenth of the shortest bond from their places in either grain.", "lattice_constants_A": [3.151, 3.151, 3.151], "energy_J_m2": 0.627, "excess_volume_A3_per_A2": 0.07, "repeat's_area_A2": 12.2, "the_boundary's_plane_is": "a mirror", "disturbed_atoms_per_nm2": 24.7, "net_bonds_missing_per_nm2": 8.2, "shortest_distances_A": {"bicrystal": {"Mo–Mo": 2.69}, "bulk": {"Mo–Mo": 2.73}}}, "structure_at_8.22_guests_per_nm2": {"guest's_place_among_the_atoms_between_counted_from_0": 7, "repeat_in_the_plane_A": [[4.4559, 0.0, 0.0], [0.0, 2.7287, 0.0]], "lower_crystal": {"fills_the_heights_below_A": 3.256, "vectors_A": [[0.0, 2.7287, 0.0], [-4.4559, 0.0, 0.0], [2.2279, -0.9096, 1.2863]], "atoms_A": [["Mo", -0.005, 1.375, 6.472]]}, "atoms_between_A": [["Mo", -0.005, 0.479, 3.898], ["Mo", 2.223, 2.287, 5.188], ["Mo", -0.005, 1.381, 6.462], ["Mo", 2.223, 0.458, 7.765], ["Mo", -0.005, 2.286, 9.028], ["Mo", 2.223, 1.373, 10.361], ["Mo", -0.005, 0.482, 11.577], ["N", 0.004, 1.886, 13.161], ["Mo", 2.223, 1.988, 13.161], ["Mo", -0.005, 0.482, 14.745], ["Mo", 2.223, 1.374, 15.962], ["Mo", -0.005, 2.287, 17.294], ["Mo", 2.223, 0.458, 18.558], ["Mo", -0.005, 1.381, 19.86], ["Mo", 2.223, 2.288, 21.135], ["Mo", -0.005, 0.48, 22.425]], "upper_crystal": {"fills_the_heights_above_A": 23.067, "vectors_A": [[0.0, -2.7287, 0.0], [4.4559, 0.0, 0.0], [-2.2279, 0.9096, 1.2863]], "atoms_A": [["Mo", -0.005, 1.375, 19.851]]}}, "run_times": ["r²SCAN relaxation between two leads, in our DFT code, 2 runs (25 to 26 atoms): 26 to 94 s each on 16 vCPUs (AMD EPYC).", "r²SCAN relaxation of a bicrystal and its third vector, in our DFT code, 2 runs (120 to 121 atoms): 11 to 18 s each on one H200.", "r²SCAN relaxation between two leads, in our DFT code, 2 runs (76 to 151 atoms): 12 to 22 s each on one H200.", "r²SCAN transmission in our DFT code, 3 runs (39 to 235 atoms): 75 to 6,020 s each on one H200.", "PBEsol transmission in our DFT code, 3 runs (39 to 235 atoms): 60 to 5,071 s each on one H200.", "transmission in our DFT code, with no result as it passed its time limit: 7,204 s on one H200.", "LAK transmission in our DFT code, in which at least one calculation stopped for want of memory (235 atoms): 849 s on 32 vCPUs (AMD EPYC).", "LAK transmission in our DFT code, 3 runs (39 to 235 atoms): 70 to 1,139 s each on one H200.", "r²SCAN relaxation of a bicrystal and its third vector, in our DFT code, 4 runs (20 to 61 atoms): 17 to 121 s each on 16 vCPUs (AMD EPYC).", "r²SCAN transmission in our DFT code (40 atoms): 5,667 s on 32 vCPUs (AMD EPYC).", "PBEsol transmission in our DFT code (40 atoms): 4,966 s on 32 vCPUs (Intel Xeon).", "LAK transmission in our DFT code (40 atoms): 5,915 s on 32 vCPUs (AMD EPYC)."]}